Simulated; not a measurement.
{"formula": "Tl2HgUBr8", "space_group": "P2/m", "property": "relaxed structure and formation energy", "method": {"name": "r²SCAN+U (U = 1 eV on uranium)", "program": "dft", "known_error": "On oxides and halides of Ce and uranium in our tests, it missed measured formation enthalpies by 0.04 eV per atom on average."}, "notes": ["A learned potential took the relaxation's first steps, and DFT finished it. No distortion of lower symmetry was looked for, except any that an order of spins or orbitals brings, so the crystal may be unstable against one.", "The values with spin–orbit coupling rest on a further run, with no atom moved and the spins started along c. All the others leave it out.", "The hull is built from a list of measured and predicted phases of these elements, in the same method. Most of those were relaxed by a learned potential and then loosely by DFT, which in a few left the potential's cell as it was.", "The energies of the metals with a U, and of O₂, F₂ and Cl₂, each have a shift that is fitted to measured formation enthalpies.", "A label such as Br1 counts that element's sites, in the structure's order.", "Our list of phases has no other structure of this formula, so none was compared.", "The moments on uranium are the spins alone, without the orbital moment, which opposes the spin and is usually as large or larger. The real moments on uranium, and their order, may be quite different, or they may vanish.", "Uranium has no stable isotope, so this crystal is radioactive.", "The formation energy isn't corrected for spin–orbit coupling.", "In our tests on UO₂, CeO₂ and CeF₃, the gap in r²SCAN+U was about 1 to 3 eV too narrow (against the measured gaps in Chen and Kaltsoyannis, J. Phys. Chem. C 126, 11426, 2022; Lukens et al., Chemical Science, 2023; and Itoh et al., Journal of Luminescence, 2009).", "r²SCAN+U can choose the wrong magnetic order, or give one to a crystal that really has none."], "caution": "Some of these results are doubtful; see the notes after them.", "values": {"formation_energy_eV_per_atom": -1.138, "energy_above_hull_meV_per_atom": 40, "band_gap_eV": 1.54, "gap_is_direct": true, "least_direct_gap_eV": 1.54, "density_g_per_cm3": 5.26, "volume_Å3_per_atom": 39.11, "magnetic_order": "ferromagnetic", "kind_of_order_is_decided_in_this_method": false, "net_moment_μB_per_formula_unit": 2.0, "band_gap_with_spin_orbit_eV": 1.48, "dimensions_of_bonding": 3, "is_polar": false, "nearest_neighbours_Å": {"Hg–Br": 2.46, "U–Br": 2.78, "Tl–Br": 3.19}, "neighbours": {"Tl": "6 Br (2 at 3.19, 2 at 3.35 and 2 at 3.42 Å) [TlBr₆ octahedron, angles 81 to 97°]", "Hg": "6 Br (2 at 2.46 and 4 at 3.34 Å, the nearest two 180° apart)", "U": "6 Br (4 at 2.78 and 2 at 2.83 Å) [UBr₆ octahedron]", "Br1": "1 Hg at 2.46 Å and 2 Tl at 3.42 Å", "Br2": "1 U at 2.83 Å and 2 Tl at 3.19 Å", "Br3": "1 U at 2.78 Å, 1 Hg at 3.34 Å and 1 Tl at 3.35 Å"}, "lowest_mixture_of_other_formulas": [{"formula": "Tl2UBr6", "space_group": "P2_1/c", "share_of_atoms": 0.75, "formation_energy_eV_per_atom": -1.382, "structure_is_from": "Alexandria"}, {"formula": "HgBr2", "space_group": "Cmc2_1", "share_of_atoms": 0.25, "formation_energy_eV_per_atom": -0.57, "structure_is_from": "the Materials Project"}], "energy_above_that_mixture_meV_per_atom": 40}, "structure": {"cell": {"a": 6.962, "b": 9.452, "c": 7.15, "beta": 94.03}, "sites": [["Tl", "2i", 0, 0.2492, 0], ["Hg", "1g", 0.5, 0, 0.5], ["U", "1h", 0.5, 0.5, 0.5], ["Br", "2m", 0.3079, 0, 0.1985], ["Br", "2n", 0.2717, 0.5, 0.1563], ["Br", "4o", 0.2681, 0.2881, 0.6328]], "relaxed_in": "r²SCAN+U (U = 1 eV on uranium)", "before_relaxation": {"source": "a calculated one from the Alexandria database", "space_group": "P2/m", "cell": {"a": 6.978, "b": 9.665, "c": 7.243, "beta": 93.9}, "sites": [["Tl", "2i", 0, 0.2521, 0], ["Hg", "1g", 0.5, 0, 0.5], ["U", "1h", 0.5, 0.5, 0.5], ["Br", "2m", 0.2988, 0, 0.2028], ["Br", "2n", 0.2675, 0.5, 0.1666], ["Br", "4o", 0.2731, 0.2919, 0.6367]]}}, "notes_on_the_results": {"notes": ["The lowest orders that were compared lie within 1 meV per magnetic atom of each other, so in this method the crystal would order only below about 10 K, if at all, unless other pairs of spins couple more strongly.", "Through its 6 Br, Tl shares edges with 2 Tl, and corners with 4 Hg and 4 U. Through its 6 Br, Hg shares edges with 2 U, and corners with 8 Tl. Through its 6 Br, U shares edges with 2 Hg, and corners with 8 Tl.", "The formation energy is relative to hcp Tl, solid Hg, uranium's fitted energy and solid Br₂.", "The magnetic order is undecided, since the lowest states are too close to rank with confidence.", "The gap depends on the order: in r²SCAN+U and on the same k-points, another state, with opposed spins and no net moment, has a gap that is 0.10 eV wider.", "Occupations of the f shells' natural orbitals, out of 1 for each spin, with U = 1 eV on uranium: U, majority 1.00 × 2, 0.15, 0.14, 0.09, 0.07, 0.00 and minority 0.09 × 3, 0.04, 0.03 × 2, 0.00. These 5f orbitals are found without spin–orbit coupling, which would mix them, so the real states are combinations of them.", "The electrons with a U may settle in several states, and this is the lowest that a search found in this cell.", "The band gap is direct, at Γ. Both edges of the gap belong to the majority spin. The conduction bands are as low at the zone-boundary point k = (0, 0.5, 0.5), to within 0.01 eV. Here k is in the reciprocal axes of the conventional cell."]}, "run_times": {"relaxation_and_ground_state": ["The learned potential PET-OMat, first guess at the structure, which DFT may not use (12 atoms): 12 s on 4 vCPUs (Intel Xeon).", "r²SCAN+U single point, 8 runs (12 atoms): from 20 s (12 k-points, spin-polarised, light settings) to 5.0 min (24 k-points, spin-polarised) on 4 vCPUs (Intel Xeon), summing to 9.0 min.", "r²SCAN+U single point, 7 runs (24 atoms, 12 k-points, spin-polarised, light settings): 12 to 22 s each on 16 vCPUs (Intel Xeon), summing to 1.9 min.", "r²SCAN+U search for the lowest filling of the orbitals, 2 runs (12 atoms, spin-polarised, light settings): 33 s (8 k-points) and 2.3 min (6 k-points) on 4 vCPUs (Intel Xeon).", "r²SCAN+U relaxation, 4 runs (spin-polarised): from 2.3 min (12 atoms, 112 k-points, 2 steps) to 3.2 min (12 atoms, 24 k-points, 10 steps) on 16 vCPUs (Intel Xeon), summing to 11 min.", "r²SCAN+U single point with band energies, 3 runs (12 atoms, spin-polarised): from 27 s (112 k-points, bands at 14 k-points) to 38 s (112 k-points, bands at 65 k-points) on 16 vCPUs (Intel Xeon), summing to 94 s.", "r²SCAN+U+SOC single point with band energies (12 atoms, 16 k-points, bands at 18 k-points): 4.2 min on 16 vCPUs (Intel Xeon).", "Together these used 5.8 vCPU-hours."]}}